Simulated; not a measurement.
{"formula": "Y3SI7", "space_group": "P3m1", "property": "Bader charges", "method": {"name": "r²SCAN+rVV10, with Bader's analysis of the density", "program": "our DFT code", "known_error": "In our tests on over 100 crystals, our DFT code's and VASP's mean charges of an element differed by 0.01 e in the median, and by about 0.3 e at most, in perchlorates, where our DFT code's match a calculation with all the electrons."}, "notes": ["A Bader charge is not an oxidation state: in a salt it's usually smaller, and in an alloy it also counts how the atoms share the space.", "Our own script averages the atoms' charges, and gives any maximum of the density on a bond between two like atoms of a non-metal or metalloid to those atoms.", "The values leave out spin–orbit coupling.", "The remaining notes are on the crystal's structure and ground state.", "The gap of a halide in r²SCAN+rVV10 is typically 25 to 35% too narrow, by our tests.", "With spin–orbit coupling a gap in r²SCAN+rVV10 is usually too narrow, so it needn't be nearer the real one than the gap without."], "structure": {"cell": {"a": 8.514, "c": 6.876}, "sites": [["Y", "3d", 0.157, 0.843, 0], ["S", "1a", 0, 0, 0.1836], ["I", "1b", "1/3", "2/3", 0.7376], ["I", "3d", 0.5006, 0.4994, 0.2423], ["I", "3d", 0.8326, 0.1674, 0.7303]], "relaxed_in": "r²SCAN+rVV10", "starting_structure": "a calculated one from the Alexandria database"}, "values": {"mean_charges_e": {"Y": 1.98, "S": -1.28, "I": -0.67}, "mean_basin_volumes_Å3": {"Y": 15.7, "S": 37.3, "I": 49.4}}, "ground_state": {"method": "r²SCAN+rVV10", "program": "our DFT code", "energy_above_hull_meV_per_atom": 28, "magnetic_order": "none"}, "run_times": {"this_property": ["Our DFT code, r²SCAN+rVV10 single point with Bader charges (11 atoms, 150 k-points): 86 s on 4 vCPUs (Intel Xeon)."]}}